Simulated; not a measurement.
{"formula": "SrRuO3", "space_group": "I4/mcm", "property": "dilute substitutional solute", "of": {"solute": "Hf"}, "method": {"name": "r²SCAN supercell, relaxed in a fixed cell and corrected for its strain", "program": "dft", "known_error": "In pure non-magnetic metals, plain r²SCAN missed 22 measured heats of solution by 0.13 eV on average and up to 0.5, 32 changes of volume by 0.6 Å³ and up to 3.8, with transition metals' the worst, and 18 bindings with a vacancy by 0.07 eV and up to 0.2, and all three heats at saturation were 0.3 to 0.7 eV too high; no compound was checked; no magnet was checked in this functional."}, "notes": ["One atom of Hf took the place of one of Ru or Sr or O in a ferromagnetic supercell of 60 atoms that repeats every 9.6 Å, and the atoms were relaxed in the fixed cell. Each of four unlike sites was calculated.", "An element's sites are numbered in the order in which the structure lists them.", "The remaining notes are on the crystal's structure and ground state.", "A real form can lie above another if it is made at high pressure or temperature. DFT can also misrank two forms, as r²SCAN puts rutile above anatase, and hcp Co above bcc.", "Without a U, r²SCAN can turn an insulating oxide or halide with moments into a metal.", "r²SCAN can give a metal moments that are too large, or that the real one lacks, and can choose the wrong order."], "caution": "The crystal's structure or ground state is in some doubt; see the notes after the results.", "values": {"replaces": "Ru", "heat_of_solution_from_its_element_eV": -9.12, "chemical_potential_of_the_replaced_atom_for_that_heat_from_its_element_eV": -1.12, "heat_of_solution_at_saturation_eV": 0.03, "change_of_volume_Å3_per_solute_atom": 7.2}, "structure": {"cell": {"a": 5.519, "c": 7.965}, "sites": [["Sr", "4b", 0, 0.5, 0.25], ["Ru", "4c", 0, 0, 0], ["O", "4a", 0, 0, 0.25], ["O", "8h", 0.2059, 0.7059, 0]], "relaxed_in": "r²SCAN", "starting_structure": "a calculated one from the Materials Project"}, "ground_state": {"method": "r²SCAN", "program": "dft", "energy_above_hull_meV_per_atom": 6, "magnetic_order": "ferromagnetic"}, "notes_on_the_results": {"notes": ["Its heat of solution on Ru is −9.12 eV, counted from hcp Hf (space group P6_3/mmc), so dissolving it gives off heat. That is for the growth of the host that favours the solute most, with a chemical potential, counted from the element at 0 K, of −1.12 eV for Ru, in equilibrium with solid Sr₅Ru₄O₁₅ (structure by analogy). The heat would be −6.01 eV on Sr, 2.27 eV on O2 and 2.83 eV on O1, in the growth that favours each. So those differences needn't be site preferences. The Hf prefers the site of Ru to that of Sr by 3.11 eV where the host is grown poorest in Ru or Sr, and the site of Ru to that of Sr by 2.95 eV where it is poorest in O. At saturation the heat on Ru is 0.03 eV, with chemical potentials, counted from the elements at 0 K, of −8.03 eV for Hf and 0.00 eV for Ru, in equilibrium with solid SrHfO₃ from the Materials Project. With little or no cost even then, it may dissolve far beyond the dilute limit, or form a compound that isn't listed.", "With the Hf on Ru, relaxing moves the nearest atoms: 6 O by 0.05 Å outwards. The Hf stays on the site, and as nearest neighbours has 6 O at 2.03 Å. By the cell's stress and the host's bulk modulus, each atom of Hf would swell the crystal by 7.2 Å³, or 60% of a mean atom's volume. For the fixed cell's strain, 0.03 eV has been taken off its energy there. The solute is set against the supercell relaxed without it, which lies 0.08 eV under the undistorted crystal. The Hf has next to no moment. It changes the crystal's net moment by −2.10 μB.", "On Sr the Hf would change the volume by −4.2 Å³, and has 12 O at 2.12 to 3.33 Å and 4 Ru at 3.22 Å. On O2 it would change the volume by +21.1 Å³, ends 1.20 Å off the site, and has 3 O at 1.92 to 2.14 Å. On O1 it would change the volume by +24.8 Å³, ends 1.09 Å off the site, and has 4 O at 2.05 to 2.19 Å and 2 Ru at 2.38 to 2.40 Å.", "No site between the atoms was calculated. Each cell was relaxed again after the Hf had been pushed 0.3 Å off its place, so that no symmetry could hold it. That gained no more than 0.02 eV. A lower form may still have been missed. Zero-point motion and the entropy of vibrations are left out.", "The remaining notes are on the crystal's structure and ground state.", "The crystal lies 6 meV per atom above another structure of this formula, one from the Materials Project in space group Pnma.", "The Ru ions lie on a symmetry axis and, by a rough count from the net moment, may have their d level partly filled, and no run started from a Jahn–Teller distortion that alternates from ion to ion. So r²SCAN could have missed a gap that needs such a distortion, or an order of the orbitals or charges.", "The ground state leaves out spin–orbit coupling, which is strong on Ru, and can change or remove the moments, and with them the order and any gap."]}, "run_times": {"this_property": ["Choice of a supercell: 2 s on 16 vCPUs (AMD EPYC).", "r²SCAN single point, 8 runs (spin-polarised): from 26 s (10 atoms, 1,296 k-points) to 11 min (60 atoms, 216 k-points) on 16 vCPUs (AMD EPYC), summing to 45 min.", "r²SCAN single point, 3 runs (60 atoms, 216 k-points, spin-polarised): 5.9 to 7.6 min each on 32 vCPUs (AMD EPYC), summing to 21 min.", "r²SCAN relaxation in a fixed cell, 12 runs (60 atoms, 3×3×3 k-mesh, spin-polarised): from 77 s (5 steps) to 9.8 min (22 steps) on 16 vCPUs (AMD EPYC), summing to 48 min.", "Together these used 36 vCPU-hours.", "Its runs, timed or not, include those on the perfect crystal, but not any shared ones behind its elements' energies and its competing phases."]}}